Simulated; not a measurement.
{"property": "binding of a point defect to a dislocation", "host": "ZnO", "host_structure": "wurtzite", "dislocation": "threading mixed (a+c) dislocation", "burgers_vector": "1/3⟨11-23⟩, 6.13 Å long", "line": "[0001]", "glide_plane": "{1-100}", "form": "a bonding from a further search", "defect": "In in place of Zn", "series": ["Substitutes for Zn, and its vacancy, at the threading mixed (a+c) dislocation in ZnO, by defect", "In in place of Zn at the dislocations of ZnO, by dislocation"], "definition": "The defect's energy in the perfect crystal less that at its best place found at the core, each over the same cell without it, so that a positive value means attraction. The defect is defined by the atoms added and removed, and may take any shape. The main value has the Fermi level at the middle of each method's own gap, and on each side the charge that HSE06 makes stable there, among those found. The cores' own bands keep their filling.", "cell": "A periodic cell of 672 atoms, 10.4 Å long along the line, has two straight dislocations of opposite sign. Each lies 17 Å from the nearest other, and the cell was strained to cancel its mean stress, except along the line. One dislocation takes the defect.", "method": "Plane-wave PAW DFT in our DFT code, at 0 K, with no vibrations or spin–orbit coupling. Every run has a cutoff of 330 eV (the middle of its fade, and below the program's default for many elements) and Gaussian smearing of 0.01 eV. r²SCAN relaxed the structures, at its own lattice. The values in HSE06 and a dielectric-dependent r²SCAN hybrid (23.0% exact exchange, which is 1/ε∞ in r²SCAN) are single points on those. Each supercell's energy follows our DFT code's search for lower electronic states, magnetic ones included. The reference is a perfect supercell of 672 atoms with the same length along the line. Forces are under 0.02 eV/Å, at the k-point (¼, ¼, ¼). Charged cells have Kumagai and Oba's correction, with r²SCAN's static permittivity (a mean of 9.1), and the two cells are aligned by the potential at the atoms farthest from the cores. A charge counts only where our own test finds its carriers bound to the defect, and not spread through the cell or along a core. A carrier that only a hybrid's own relaxation would trap is missed.", "search": "At the core the learned potential PET-MAD made 65 relaxations, from unlike sites and from random leaps. At each charge of the main search another learned potential relaxed 45 starts. DFT relaxed 9 structures: the lowest of those and some sites picked for their strain or bonding, and at other charges its own lowest and some with a bond opened. The perfect crystal was searched likewise, with 3 in DFT.", "known_errors": "This kind of calculation missed its small check against measurements. In Si, r²SCAN binds neutral O 44% and neutral B 90% more strongly than measured, and neutral Au 53% more weakly, though measurements average over sites. A weaker check of sites, mostly against images of nitride alloys, passed with 9 of 10: in eight cases in GaN, AlN and diamond (four from one experiment) r²SCAN puts the solute on the observed side of the core, as its size alone would, and in GaN it picks the dislocation that gathers more Al, but not the one that gathers more Mg. Binding energies in other hosts, and the charge levels, are unchecked. In 15 repeats, a cell with 1.8 times the atoms changed r²SCAN's binding by 0.025 eV (3%) on average, and by up to 0.08 eV (20%) for a charged dopant in GaAs. In 5, a longer line changed it by 0.016 eV (1%) on average. In 29 random cases, two searches from different seeds, one twice as wide and neither with exchanges of atoms, gave main values within 0.05 eV in 25. For a vacancy and an interstitial in SiC they differed by 0.6 and 0.7 eV (19 and 66%). In 6 cases the energy at some charge differed by over 0.1 eV, so the other charges and the levels are less sure. On 67 bindings in 14 semiconductors, r²SCAN in VASP differed by 0.024 eV (2%) on average, and at most by 0.18 eV (43%), for Cu in InP. That leaves out five in which VASP ended in another spin state, and those in which it gave no value. In 58 tests of r²SCAN, PBEsol and RPBE on small cells, these settings gave forces within 0.5% of those at 600 eV with the default cores.", "charge": {"at_the_core": 1, "in_the_perfect_crystal": 1}, "binding_energy_eV": {"r²SCAN": 0.73, "HSE06": 0.73, "dielectric-dependent r²SCAN hybrid": 0.76}, "agreement": "All find attraction. They span 0.03 eV, or 4% of their mean size.", "by_charge": {"+1": {"r²SCAN at the core": "5 O at 2.09–2.22 Å, 0.0 μB", "r²SCAN in the perfect crystal": "4 O at 2.06–2.07 Å, 0.0 μB", "binding_eV": {"r²SCAN": 0.73, "HSE06": 0.73}}, "0": {"r²SCAN at the core": "leaves electrons in a band", "r²SCAN in the perfect crystal": "leaves electrons in a band"}, "−1": {"r²SCAN at the core": "leaves electrons in a band", "r²SCAN in the perfect crystal": "leaves electrons in a band"}}, "charge_levels": {"about": "Transitions between the charges that count, in eV above the perfect crystal's valence edge, so with no shallow, hydrogen-like ones. HSE06 has only the charges that r²SCAN makes stable in or near its gap, at the core or in the crystal. The core's are given only within the window in which the clean core stays neutral, as judged by the clean array's bands and by opening or forming a bond to trap two carriers, with like trials of one. Here it's narrowed by a deeper trap, which separate runs found by relaxing a guest's charged form without the guest.", "r²SCAN": {"crystal's_gap": 1.26, "in_the_perfect_crystal": "none found", "window": [0.11, 1.19], "at_the_core": "none found", "binding_eV_with_the_Fermi_level_at_the_window's_ends": [0.73, 0.73]}, "HSE06": {"crystal's_gap": 2.54, "in_the_perfect_crystal": "none found", "window": [0.33, 2.45], "at_the_core": "none found", "binding_eV_with_the_Fermi_level_at_the_window's_ends": [0.73, 0.73]}}, "by_place": {"about": "r²SCAN's binding at each unlike place that it relaxed, with the charge +1 there and in the perfect crystal.", "columns": ["x from the core's middle (Å)", "y", "the clean site's volume (% over the crystal's)", "nearest atoms", "binding (eV)"], "rows": [[-0.4, 1.0, -8.4, "5 O at 2.09–2.22 Å", 0.73], [-1.2, -3.9, 5.1, "5 O at 2.11–2.23 Å", 0.68], [0.4, -5.0, 7.2, "4 O at 2.09–2.11 Å", 0.29], [0.4, 2.7, 5.8, "5 O at 2.10–2.30 Å", 0.12], [8.5, -10.0, 0.2, "4 O at 2.06–2.08 Å", 0.02, "between the dislocations"]]}, "structures_in_r²SCAN": {"about": "Of the main states. Atoms are given in Å from the guest, with z along the line, and at the core y normal to {1-100}. The crystal's nearest neighbours are 1.97 Å apart. A Löwdin charge depends on its basis, and suits only a comparison of the two places.", "clean_core": {"period_ang": 5.21, "in_5.21_ang_of_line": {"rings_of_3_4_5_or_7_atoms": {"4": 2}, "atoms_without_their_four_usual_neighbours": {"Zn bonded to 3 O": 1, "Zn bonded to 5 O": 1}}, "shortest_and_longest_bonds_ang": {"Zn–O": [1.88, 2.33]}, "least_and_greatest_bond_angle_deg": [82, 165]}, "at_the_core": {"ang_from_the_core's_middle": 1.0, "side": "the extra half-plane's (compressed)", "clean_site's_Voronoi_volume_percent_over_the_crystal's": -8.4, "clean_site's_neighbours": {"O": 5}, "electron's_potential_energy_at_the_clean_site_over_the_far_atoms'_eV": 0.15, "nearest_atoms": "5 O at 2.09–2.22 Å", "ang_off_its_site": 0.08, "host_atoms_that_moved_over_0.3_bonds": 0, "Lowdin_charge_e": 0.96, "moment_added_to_the_cell_muB": 0.0, "charge_correction_eV": 0.06, "atoms": ["In 0.00 0.00 0.00", "O -1.85 0.43 -0.85", "O -0.10 -0.18 2.08", "O 1.95 -0.32 -0.74", "O -0.11 -2.11 -0.54", "O 0.62 2.10 0.40", "Zn 1.80 -2.31 -0.19", "Zn 0.85 2.63 -1.41", "O -0.09 -0.20 -3.13", "Zn -1.89 0.54 2.48", "Zn 1.89 -0.36 2.57", "O 1.66 -2.17 1.78", "Zn -0.06 -2.13 -2.54", "Zn -2.29 2.33 -0.62", "Zn 1.87 -0.31 -2.74", "Zn -3.36 -0.56 0.02", "O -2.36 2.12 1.35", "Zn -1.87 0.54 -2.85", "Zn -0.08 -2.10 2.76"]}, "in_the_perfect_crystal": {"nearest_atoms": "4 O at 2.06–2.07 Å", "ang_off_its_site": 0.01, "host_atoms_that_moved_over_0.3_bonds": 0, "Lowdin_charge_e": 0.97, "moment_added_to_the_cell_muB": 0.0, "charge_correction_eV": 0.05, "atoms": ["In 0.00 0.00 0.00", "O -1.69 -0.98 -0.63", "O 1.70 -0.98 -0.63", "O 0.00 1.96 -0.63", "O 0.00 0.00 2.07", "O 0.00 0.00 -3.13", "Zn 1.67 -0.96 -2.65", "Zn -1.67 -0.96 -2.65", "Zn 0.00 1.92 -2.65", "Zn -1.66 -0.96 2.69", "Zn 1.66 -0.96 2.69", "Zn 0.00 1.92 2.69", "Zn -1.66 2.87 0.03", "Zn -3.32 0.01 0.03", "Zn 1.65 -2.88 0.03", "Zn 3.32 0.01 0.03", "Zn 1.67 2.87 0.03", "Zn -1.65 -2.88 0.03"]}}, "run_times": ["r²SCAN relaxation of the host alone in the dipole's cell, with a search for lower electronic states, in our DFT code (672 atoms): 1,126 s on 32 vCPUs (AMD EPYC).", "a search of a defect's sites and shapes, with the learned potential PET-MAD, 2 runs (672 atoms): 193 to 304 s each on 16 vCPUs (AMD EPYC, Intel Xeon).", "r²SCAN relaxation of the defect in the dipole's cell, with a search for lower electronic states, in our DFT code, 9 runs (672 atoms): 702 to 1,045 s each on 32 vCPUs (AMD EPYC, Intel Xeon).", "relaxations with a learned potential, and not DFT, 6 runs (672 atoms): 8 to 14 s each on one shared H100.", "HSE06 single point of the defect in the dipole's cell, with a search for lower electronic states, in our DFT code (672 atoms): 89 s on one H200.", "HSE06 single point of the host alone in the dipole's cell, with a search for lower electronic states, in our DFT code (672 atoms): 87 s on one H100.", "r²SCAN relaxation of carriers that the clean core traps, in the dipole's cell, with a search for lower electronic states, in our DFT code, 6 runs (672 atoms): 1,038 to 6,710 s each on 32 vCPUs (AMD EPYC, Intel Xeon).", "dielectric-dependent r²SCAN hybrid single point of the defect in the dipole's cell, with a search for lower electronic states, in our DFT code (672 atoms): 107 s on one H200.", "dielectric-dependent r²SCAN hybrid single point of the host alone in the dipole's cell, with a search for lower electronic states, in our DFT code (672 atoms): 110 s on one H100.", "r²SCAN relaxation of the host alone in the perfect supercell, with a search for lower electronic states, in our DFT code (672 atoms): 620 s on 32 vCPUs (AMD EPYC).", "r²SCAN relaxation of the defect in the perfect supercell, with a search for lower electronic states, in our DFT code, 3 runs (672 atoms): 657 to 787 s each on 32 vCPUs (AMD EPYC).", "HSE06 single point of the defect in the perfect supercell, with a search for lower electronic states, in our DFT code (672 atoms): 87 s on one H100.", "HSE06 single point of the host alone in the perfect supercell, with a search for lower electronic states, in our DFT code (672 atoms): 86 s on one H200.", "dielectric-dependent r²SCAN hybrid single point of the defect in the perfect supercell, with a search for lower electronic states, in our DFT code (672 atoms): 101 s on one H200.", "dielectric-dependent r²SCAN hybrid single point of the host alone in the perfect supercell, with a search for lower electronic states, in our DFT code (672 atoms): 106 s on one H200."]}